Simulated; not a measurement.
{"formula": "ZnSn0.25Ge0.75P2", "space_group": "I-42d", "property": "random alloy", "of": {"alloy": "ZnSn1-xGexP2", "x": 0.75}, "method": {"name": "r²SCAN on a special quasirandom cell of 128 atoms, at 0 K and without the entropy of mixing; the gap is HSE06's without spin–orbit coupling, self-consistent on one k-point, plus what a dense mesh adds in the end members, and with degenerate band edges averaged", "program": "The DFT code, and icet 4.0 for the arrangement", "known_error": "In our tests on 14 alloys of tetrahedral semiconductors, the gap (with spin–orbit coupling, where that was calculated) was on average 0.2 eV narrower than the measured one (mostly at low temperature); outside the nitrides the bowing was on average 0.1 eV off, and usually too small; and six alloys' interaction parameters lay on average 0.03 eV from those fitted to phase diagrams, usually above."}, "notes": ["A point with no name holds a band edge of an end member, and in the alloy may lie on a valley's slope.", "The distances are means over each shared site's 4 nearest atoms.", "The formation energy is relative to hcp Zn, diamond Ge, grey Sn and black P (measured enthalpies usually start from red P or else from white P, which lies higher).", "Our list of phases has no other structure of this formula, so none was compared.", "Coordinates of k are in the reciprocal axes of the conventional cell."], "values": {"band_gap_eV": 1.88, "band_gap_with_spin_orbit_eV": 1.87, "gap_type": "indirect", "valence_top_at": "Γ", "conduction_bottom_at": "near k = (0.14, 0, 1)", "least_direct_gap_eV": 2.05, "gaps_to_the_conduction_edge_at_other_points_eV": {"zone-boundary point k = (0.5, 0.5, 0)": 1.95, "near k = (0, 0, 0.66)": 2.11}, "bowing_at_this_x_eV": 0.14, "end_members_gaps_in_this_structure_eV": {"ZnSnP2": 1.68, "ZnGeP2": 1.89}, "mixing_energy_meV_per_atom": 7.2, "interaction_parameter_eV_per_shared_site": 0.153, "formation_energy_eV_per_atom": -0.279, "density_g_per_cm3": 4.27, "volume_Å3_per_atom": 20.56, "volume_above_vegards_law_percent": 0.1, "mean_nearest_neighbour_distances_Å": {"Sn–P": 2.5, "Ge–P": 2.34}}, "structure": {"cell": {"a": 5.496, "c": 10.89}, "sites": [["Zn", "4a", 0, 0, 0], [{"Sn": 0.25, "Ge": 0.75}, "4b", 0, 0, 0.5], ["P", "8d", 0.2476, 0.25, 0.125]], "relaxed_in": "r²SCAN", "starting_structure": "one between the relaxed ZnSnP2 and ZnGeP2, both begun in the structure of ZnSnP2, which is a calculated one from the Materials Project"}, "ground_state": {"method": "r²SCAN", "program": "dft", "energy_above_hull_meV_per_atom": 7}, "notes_on_the_results": {"notes": ["The bowing is of the gap from Γ to near k = (0.14, 0, 1), which is 1.98 eV in ZnSnP2 and 1.89 in ZnGeP2.", "The structure is the supercell's average, in ZnSnP2's symmetry, and the atoms lie up to 0.15 Å from its sites. A learned potential took the relaxation's first steps, and DFT finished it."]}, "run_times": {"this_property": ["r²SCAN single point, 7 runs (8 atoms): from 5 s (32 k-points) to 12 s (128 k-points) on 4 vCPUs, summing to 64 s.", "r²SCAN relaxation, 2 runs (8 atoms, 75 k-points, 5 steps): 8 to 11 s each on 4 vCPUs.", "r²SCAN relaxation (128 atoms, 2×2×2 k-mesh, 4 steps): 2.5 min on 16 vCPUs (AMD EPYC).", "r²SCAN single point with band energies, 6 runs (8 atoms): from 7 s (16 k-points, bands at 4 k-points) to 11 s (75 k-points, bands at 16 k-points) on 4 vCPUs, summing to 57 s.", "r²SCAN single point with band energies (128 atoms, 1 k-point, bands at 7 k-points): 85 s on 16 vCPUs (AMD EPYC).", "r²SCAN+SOC single point with band energies, 3 runs (8 atoms): from 11 s (32 k-points, bands at 9 k-points) to 18 s (16 k-points, bands at 4 k-points) on 4 vCPUs, summing to 46 s.", "The learned potential PET-MAD, first guess at the structure, which DFT may not use (8 atoms): 17 s on 4 vCPUs (AMD EPYC).", "The learned potential PET-MAD, relaxations of the shaken end members, with the choice of their supercell (128 atoms): 63 s on 4 vCPUs (Intel Xeon).", "HSE06 single point with band energies, 4 runs (8 atoms, bands at 4 k-points): from 24 s (75 k-points) to 31 s (5×5×5 k-mesh) on 16 vCPUs (AMD EPYC), summing to 1.7 min.", "icet and the learned potential PET-MAD, search for a special quasirandom structure, and its relaxation to start DFT from (128 atoms): 43 s on 4 vCPUs (Intel Xeon).", "HSE06 single point with unfolded bands (128 atoms, 1 k-point, bands at 4 k-points): 46 min on 32 vCPUs (AMD EPYC).", "Together these used 26 vCPU-hours.", "Of these, the runs added for a random alloy's supercell (methods run: r²SCAN, a learned potential, HSE06, r²SCAN+SOC) used 26 vCPU-hours.", "A calculation may also rest on runs that weren't added for it.", "Its runs, timed or not, include those on its pure end members."]}}